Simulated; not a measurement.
{"formula": "NbP2", "space_group": "C2/m", "property": "Seebeck coefficient against doping and temperature", "of": {"carriers": "electrons"}, "method": {"name": "Boltzmann equation at a constant relaxation time, on HSE06's bands with spin–orbit coupling, as our own script fitted them to its levels and r²SCAN's", "program": "The DFT code and BoltzTraP2 26.3.1", "known_error": "In our tests on five undoped semimetals at 300 K, it had the wrong sign in two, and missed the measured coefficients by 8 to 79 μV/K, while it gave another, Fe₂VAl, a false gap of about 1 eV. In later tests with the DFT code on ScAs and WSi₂, whose bands overlap by over 1 eV, it had the right signs, and missed their small coefficients by up to 7 μV/K. Our only test on a doped crystal whose bands overlap by over 0.1 eV in r²SCAN was Cu₃SbSe₄, which is really a semiconductor, and there it missed measured coefficients by up to 370 μV/K."}, "notes": ["BoltzTraP2 interpolated the bands from 568 k-points that symmetry leaves distinct, and misses further points near the edges by about 6 meV.", "Each mass is that of one parabolic band with as many electrons and the same conductivity or Seebeck coefficient. Those are of the electrons alone, and count the undoped crystal's own among them.", "The values without an axis are for grains of all orientations side by side. In so low a symmetry the axes are the conductivity's principal ones, which are found anew at each doping and temperature.", "While one sign of carrier conducts, the coefficient depends on how the relaxation time changes with energy, and not on its length. The second set of values has scattering in proportion to the density of states, which in doped crystals missed measurements by more, nearly always falling short, and sometimes had the wrong sign. Among undoped semimetals it had the measured sign in CoSi, NbP, NbAs, TaAs and ScAs, but on r²SCAN's bands not in Fe₂VAl.", "Doping only moves the Fermi level in the static crystal's bands, which is crude at 10²¹ per cm³. Phonon drag and polarons are left out, and whether the crystal can be so doped or so heated isn't calculated."], "caution": "Some of these results are doubtful; see the notes after them.", "structure": {"cell": {"a": 8.874, "b": 3.294, "c": 7.558, "beta": 119.06}, "sites": [["Nb", "4i", 0.1598, 0, 0.2008], ["P", "4i", 0.1332, 0, 0.5265], ["P", "4i", 0.4032, 0, 0.0988]], "relaxed_in": "r²SCAN", "starting_structure": "a calculated one from the Materials Project"}, "values": {"net_doping_per_cm3": [1e+18, 1e+19, 1e+20, 1e+21], "seebeck_coefficient_microvolt_per_K": {"300 K": [24, 20, -31, -22], "600 K": [18, 13, -40, -43], "900 K": [4, 0, -38, -61]}, "seebeck_coefficient_with_scattering_by_density_of_states_microvolt_per_K": {"300 K": [-32, -33, -17, 2], "600 K": [-40, -40, -26, 9], "900 K": [-36, -35, -27, 12]}, "seebeck_coefficient_by_axis_microvolt_per_K": {"best conducting": {"300 K": [-2, -5, -32, -18], "600 K": [-19, -23, -51, -37], "900 K": [-35, -38, -59, -53]}, "second": {"300 K": [65, 62, -33, -25], "600 K": [69, 62, -27, -49], "900 K": [48, 43, -15, -70]}, "third": {"300 K": [90, 91, -11, -35], "600 K": [118, 114, 28, -67], "900 K": [108, 104, 47, -93]}}, "conductivity_over_relaxation_time_1e18_per_ohm_m_s": {"300 K": [17, 17, 19, 87], "600 K": [21, 21, 23, 85], "900 K": [27, 27, 29, 81]}, "conductivity_over_relaxation_time_by_axis_1e18_per_ohm_m_s": {"best conducting": {"300 K": [34, 34, 44, 170], "600 K": [41, 41, 49, 160], "900 K": [51, 52, 58, 160]}, "second": {"300 K": [11, 11, 8.7, 68], "600 K": [14, 14, 13, 66], "900 K": [20, 20, 19, 62]}, "third": {"300 K": [6.4, 5.9, 3.3, 26], "600 K": [8.2, 7.8, 5.8, 26], "900 K": [11, 11, 9.5, 26]}}, "undoped_seebeck_coefficient_microvolt_per_K": {"300 K": 24, "600 K": 19, "900 K": 5}, "undoped_seebeck_coefficient_with_scattering_by_density_of_states_microvolt_per_K": {"300 K": -32, "600 K": -40, "900 K": -36}, "undoped_seebeck_coefficient_by_axis_microvolt_per_K": {"best conducting": {"300 K": -2, "600 K": -19, "900 K": -35}, "second": {"300 K": 65, "600 K": 69, "900 K": 48}, "third": {"300 K": 89, "600 K": 118, "900 K": 108}}, "undoped_conductivity_over_relaxation_time_1e18_per_ohm_m_s": {"300 K": 17, "600 K": 21, "900 K": 27}, "undoped_conductivity_over_relaxation_time_by_axis_1e18_per_ohm_m_s": {"best conducting": {"300 K": 34, "600 K": 41, "900 K": 51}, "second": {"300 K": 11, "600 K": 14, "900 K": 20}, "third": {"300 K": 6.5, "600 K": 8.2, "900 K": 11}}, "undoped_carriers_of_each_sign_per_cm3": {"300 K": 4.1e+19, "600 K": 6.6e+19, "900 K": 1.1e+20}, "fermi_level_above_the_conduction_band_bottom_eV": {"300 K": [0.14, 0.14, 0.23, 0.57], "600 K": [0.16, 0.16, 0.23, 0.56], "900 K": [0.18, 0.18, 0.23, 0.54]}, "conductivity_mass_in_electron_masses": {"300 K": [0.13, 0.13, 0.16, 0.32], "600 K": [0.15, 0.16, 0.18, 0.33], "900 K": [0.19, 0.19, 0.2, 0.35]}, "seebeck_mass_in_electron_masses": {"300 K": [0.29, 0.29, 0.33, 0.73], "600 K": [0.34, 0.35, 0.4, 0.72], "900 K": [0.43, 0.44, 0.47, 0.71]}, "highest_power_factor_over_relaxation_time_1e10_W_per_m_K2_s": {"300 K": 5.9, "600 K": 18, "900 K": 32}, "doping_at_that_power_factor_per_cm3": {"300 K": 3e+20, "600 K": 4e+20, "900 K": 7e+20}, "seebeck_coefficient_at_that_power_factor_microvolt_per_K": {"300 K": -40, "600 K": -60, "900 K": -71}, "overlap_of_these_bands_eV": 0.21}, "ground_state": {"method": "r²SCAN", "program": "dft", "energy_above_hull_meV_per_atom": 0, "magnetic_order": "none"}, "notes_on_the_results": {"notes": ["The bands are r²SCAN's, corrected by a fit to HSE06's own levels at 92 k-points. Near the edges the fit misses a point that is left out of it by about 14 meV, on average.", "The bands have an overlap of 0.21 eV, against an overlap of 0.24 eV in r²SCAN with spin–orbit coupling. A narrow gap or an overlap can change much with the method, and these results with it.", "Within 0.3 eV of their bottom, the conduction bands have minima at the zone-boundary point k = (0, 0, 0.5) (one valley), at a point near k = (1, 0.13, 0) (2 valleys, 0.29 eV higher) and at a point near k = (0.86, 0.13, 0.11) (4 valleys, 0.29 eV higher). Here k is in the reciprocal axes of the conventional cell. Valleys with a barrier of under 15 meV between them count as one.", "If the real crystal has a gap, even HSE06 may leave it too narrow or closed, since the structure was relaxed without one, which can move the bonds that set it.", "The undoped crystal's own electrons and holes change the coefficient by 10 μV/K or more up to 10²⁰ per cm³ at 300 K, up to 10²⁰ at 600 K and up to 10²⁰ at 900 K, and the second set's often at heavier doping and lower temperature too. Those values, of which some even have their sign reversed, hang on the overlap, and on giving electrons and holes the same relaxation time.", "The undoped values hang on the overlap, and the coefficient above all on the assumption that electrons and holes have the same relaxation time. At 300, 600 and 900 K the two sets disagree even in its sign, so the bands alone don't settle it.", "The highest power factor is sought among the dopings of 10¹⁷ to 10²¹ per cm³ that give the coefficient the carriers' own sign, and leave the Fermi level within 0.5 eV of the overlap. At 300, 600 and 900 K its coefficient is under 100 μV/K in size, so the carriers' own conduction of heat would leave a poor thermoelectric."]}, "run_times": {"this_property": ["r²SCAN+SOC single point with band energies, 7 runs (6 atoms, 675 k-points): from 9 s (bands at 31 k-points) to 20 s (bands at 147 k-points) on 16 vCPUs (AMD EPYC), summing to 1.9 min.", "Gaussian-process model of a hybrid's correction to the bands, 4 runs: 1 to 2 s each on 4 vCPUs (AMD EPYC), summing to 7 s.", "HSE06+SOC single point with band energies, 3 runs (6 atoms, 100 k-points, light settings): from 55 s (bands at 23 k-points) to 76 s (bands at 19 k-points) on 16 vCPUs (AMD EPYC), summing to 3.3 min.", "BoltzTraP2, band interpolation and Boltzmann transport (6 atoms, 5 bands, 568 irreducible k-points): 8 s on 4 vCPUs (AMD EPYC).", "BoltzTraP2, band interpolation and search for valleys (6 atoms, 5 bands, 568 irreducible k-points): 8 s on 4 vCPUs (AMD EPYC).", "Together these used 84 vCPU-minutes."]}}